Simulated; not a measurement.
{"formula": "Zn5MnO4(BO3)2", "space_group": "Pmc2_1", "property": "orbital make-up of the electronic states", "method": {"name": "r²SCAN+U (U = 1.7 eV on Mn), with Löwdin's projections of the states", "program": "our DFT code", "known_error": "In our tests on eleven compounds of Cr to Ni, VASP's U, which acts on other orbitals than our DFT code's, gave the d states 1 to 9 points more of the valence edge, in one made the lowest empty state another band's, and moved the d states' centre up by up to 0.4 eV and the anion's p down by up to 0.6 in the five where those were compared, while another choice of orbitals often changes a share by 10 to 60% of itself."}, "notes": ["Our DFT code projects the states on free atoms' orbitals, made orthogonal by Löwdin's method, and our own script averages over energy, so counts and shares are approximate.", "A shell's centre is the mean energy of the middle 80% of its filled states, over all its element's atoms, and its marks are the means around their 10% and 90% points. Its count includes its share of the bonds, so a formally empty shell has one too.", "What a shell has below the lowest energy that is counted, as in the 2s bands of N, O and F, is left out, so its count can be short.", "In our tests against measurement (in arXiv:1505.05245 and arXiv:2007.11150), r²SCAN put the d states of Zn and Cd 1.6 to 3.2 eV too high.", "Energies are from the Fermi level, and states are counted down to −12 eV, or −17 for Zn 3d. A shell may have gaps between its marks, so its centre is a mean and needn't be a level. Weight in a distant band can pull a mark far out, and the centre too.", "The U lowers the filled states of the shell that it acts on and raises the empty ones, so these figures depend on its size.", "Densities of states are of both spins, and are converged to about 5%, except beside narrow peaks and in dips. Those at the Fermi level are averaged over about 0.1 eV, so beside a steep edge they take in its tail.", "The rest of the states lies in shells that aren't named, such as most elements' outer s, or in no orbital, as between the atoms. Most metals' empty p shells aren't projected on, so their neighbours' counts and shares take in part of that weight.", "The remaining notes are on the crystal's structure and ground state.", "r²SCAN+U can choose the wrong magnetic order, or give one to a crystal that really has none."], "caution": "The crystal's structure or ground state is in some doubt; see the notes after the results.", "structure": {"cell": {"a": 3.032, "b": 9.362, "c": 12.264}, "sites": [["Zn", "2a", 0, 0.2423, 0], ["Zn", "2a", 0, 0.2451, 0.2798], ["Zn", "2a", 0, 0.2411, 0.5606], ["Zn", "2b", 0.5, 0.0197, 0.16], ["Zn", "2b", 0.5, 0.229, 0.7749], ["Mn", "2b", 0.5, 0.4939, 0.3971], ["B", "2b", 0.5, 0.0261, 0.418], ["B", "2b", 0.5, 0.4891, 0.1442], ["O", "2a", 0, 0.131, 0.702], ["O", "2a", 0, 0.1555, 0.1371], ["O", "2a", 0, 0.367, 0.4239], ["O", "2a", 0, 0.3761, 0.8669], ["O", "2b", 0.5, 0.0983, 0.5152], ["O", "2b", 0.5, 0.1038, 0.3235], ["O", "2b", 0.5, 0.1231, 0.9186], ["O", "2b", 0.5, 0.3662, 0.6429], ["O", "2b", 0.5, 0.4133, 0.2426], ["O", "2b", 0.5, 0.4157, 0.0454]], "relaxed_in": "r²SCAN+U (U = 1.7 eV on Mn)", "starting_structure": "a calculated one from the Materials Project"}, "values": {"filled_shells": {"Zn 3d": {"electrons_per_atom": 9.9, "centre_eV": -4.92, "lower_mark_eV": -6.2, "upper_mark_eV": -2.9}, "Mn 3d": {"electrons_per_atom": 4.8, "centre_eV": -5.11, "lower_mark_eV": -7.3, "upper_mark_eV": -2.6}, "B 2p": {"electrons_per_atom": 1.0, "centre_eV": -5.75, "lower_mark_eV": -7.4, "upper_mark_eV": -2.9}, "O 2p": {"electrons_per_atom": 5.1, "centre_eV": -4.02, "lower_mark_eV": -7.3, "upper_mark_eV": -1.1}}, "states_at_the_fermi_level_per_eV_per_atom": 0.11, "mean_states_per_eV_per_atom_in_ranges_from_the_fermi_level": {"−1.5 to 0 eV": 0.41, "−0.3 to 0 eV": 0.094, "0 to 0.3 eV": 0.092, "0 to 1.5 eV": 0.074}, "shares_at_the_fermi_level_percent": {"O 2p": 60, "Mn 3d": 24, "Zn 3d": 11, "B 2p": 1, "the rest": 4}, "states_at_the_fermi_level_per_eV_per_atom_of_its_element": {"Zn 3d": 0.042, "Mn 3d": 0.47, "B 2p": 0.007, "O 2p": 0.12}}, "ground_state": {"method": "r²SCAN+U", "program": "our DFT code", "energy_above_hull_meV_per_atom": 77, "magnetic_order": "ferromagnetic", "kind_of_order_is_decided_in_this_method": false}, "notes_on_the_results": {"notes": ["Within 1.5 eV of the Fermi level the density of states, per eV and atom and averaged over about 0.1 eV, is highest (0.62) at −1.40 eV. Within 1.5 eV of the Fermi level it is lowest (0.001) at the upper end of that range.", "The remaining notes are on the crystal's structure and ground state.", "The magnetic order is undecided, since the lowest states are too close to rank with confidence.", "The electrons with a U may settle in several states, and this is the lowest that a search found in this cell.", "The ground state's Fermi level lies about 1.4 eV below a gap of about 0.4 eV, with 4 holes between them for every 36 atoms.", "The crystal comes out as a metal with its U, which suits insulators: a U favours moments, and an order of charges or orbitals that would open a gap can be missed."]}, "run_times": {"this_property": ["Our DFT code, r²SCAN+U single point with density of states (36 atoms, 144 k-points, 924-point k-mesh for the density of states, spin-polarised): 15 min on 16 vCPUs (Intel Xeon)."]}}